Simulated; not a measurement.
{"material": "amorphous Sb₅₆Te₂₈Se₁₆", "family": "selector and phase-change alloys", "design": {"base": "Sb", "second": "Te", "second_percent": 28, "third": "Se", "third_percent": 16, "fourth": null, "fourth_percent": 0}, "nominal_atomic_percent": {"Sb": 56.0, "Se": 16.0, "Te": 28.0}, "method": "A learned potential (a NEP) cooled 6 melts of about 100 atoms (starting temperature 1200 K) at 0.7 to 6.3 K/ps, under 0.3 GPa, and another, PET-MAD, annealed them. r²SCAN+rVV10 then relaxed each glass's atoms and volume at 0 K. The melts were cooled under a load, which was chosen to bring six trial glasses near their measured densities. So fast a quench leaves more disorder than a real glass has, and the composition may really crystallise or unmix. The cells were relaxed in r²SCAN+rVV10 at one k-point, without spin, first by VASP and then more tightly by our DFT code, which moved a cell's atoms by up to 0.98 Å. The density, the neighbours, the spectrum and HSE06's levels are our DFT code's, of the cells as it left them. The moduli, the formation energy and any dielectric constant are VASP's, of the cells as VASP had left them. A cell counts as relaxed if no force is over 0.15 eV/Å. A learned potential proposes how the ions follow a strain or a field, and directions in which it slides are pinned. That can leave one cell's modulus a fifth too high. The moduli are Voigt's averages, an upper bound. Neighbours are counted within 0.4 Å of the sum of their covalent radii but not across four-membered rings, and their means are over the atoms. The mean bond length averages each kind of bond's median. The formation energy is from the elements' crystals and molecules, whose runs had their own cutoff and k-meshes, with no correction. The electrons' responses are plain r²SCAN's. The spectrum is our DFT code's, of independent electrons on a 2×2×2 mesh, with the empty bands raised by HSE06's shift. Tauc's line is fitted where α is 100,000 to 400,000 per cm. The index is at 1550 nm, from that spectrum alone. The index leaves out the defects' absorption, below the Tauc gap or under 0.25 eV in r²SCAN. A nearly gapless cell's index can be a fifth from the others'. The gap between a cell's HSE06 levels is left out where its gap at Γ in r²SCAN+rVV10 is under 0.25 eV, as such a cell may have a lower state with spin. In plain r²SCAN the mean gap of the cells whose HSE06 gaps are given is 0.59 eV at Γ, but 0.32 eV on the spectrum's mesh, so a gap at Γ can overstate a cell's band gap.", "check_against_measurements": {"summary": "Against measurements on chalcogenide films and glasses, this method's mean error, and its root-mean-square error in a change, were: density 3% low and 4% (32 cases, and 1 with no value); Young's modulus 14% low and 20% (32 cases); index 7% high and 11% (18 cases); dielectric constant κ 4% high and 24% (8 cases, and 2 with no value); Tauc gap 22% low and 29% (27 cases). Over amorphous materials of all sorts, they were 1% high and 2% for 50 bond lengths, and 1% high and 13% for 53 coordination numbers. Between like materials the Tauc gap did no better than predicting no change. There were too few cases to judge dielectric constant κ. No formation energy or thermal conductivity was compared. The check didn't have our DFT code's relaxation, spectra and levels, so the errors with those are untested.", "properties": {"density": {"bar": "met", "least_change_taken_as_resolved": "10%"}, "Young's modulus": {"bar": "missed, with an error in a change of 20%, against a bar of 13% and 44% for predicting no change", "least_change_taken_as_resolved": "22%"}, "refractive index": {"bar": "missed, with an error in a change of 11%, against a bar of 3.5% and 22% for predicting no change", "least_change_taken_as_resolved": "13%"}, "mean bond length": {"bar": "missed, with an error in a change of 2.7% among films, against a bar of 2% and 22% for predicting no change", "least_change_taken_as_resolved": "4%"}, "mean coordination number": {"bar": "missed, with an error in a change of 13% (15% among films), against a bar of 10% and 69% for predicting no change", "least_change_taken_as_resolved": "17%"}}, "failed": {"Tauc gap, between like materials": "an error in a change of 29%, against a bar of 9% and 24% for predicting no change"}}, "density_g_per_cm3": {"mean": 5.861, "standard_error": 0.022, "cells": 4}, "youngs_modulus_gpa": null, "refractive_index": {"mean": 5.081, "standard_error": 0.104, "cells": 4}, "tauc_gap_ev": {"mean": 0.559, "standard_error": 0.063, "cells": 4}, "mean_coordination": {"mean": 2.715, "standard_error": 0.049, "cells": 4}, "mean_bond_length_angstrom": {"mean": 2.828, "standard_error": 0.004, "cells": 4}, "formation_energy_ev_per_atom": {"mean": -0.005, "standard_error": 0.003, "cells": 4}, "reuss_lower_bound_on_youngs_modulus_gpa": null, "neighbours": {"Sb": {"Sb": {"number": 1.491, "median_distance_angstrom": 2.91}, "Se": {"number": 0.647, "median_distance_angstrom": 2.657}, "Te": {"number": 1.022, "median_distance_angstrom": 2.875}}, "Se": {"Sb": {"number": 2.266, "median_distance_angstrom": 2.657}}, "Te": {"Sb": {"number": 2.045, "median_distance_angstrom": 2.875}, "Te": {"number": 0.036, "median_distance_angstrom": 2.863}}}, "spectrum": {"note": "Near and below the gap it includes the defect states that so fast a quench leaves. There one cell's transition can dominate, and so coarse a mesh can exaggerate it.", "photon_energy_ev": [0.1, 0.6, 1.1, 1.6, 2.1, 2.6, 3.1, 3.6], "epsilon_2": [0.0, 4.827, 11.134, 18.267, 22.043, 22.075, 19.734, 16.614]}, "each_cells_hse06_gap_between_levels_at_gamma_ev": [0.97, null, 0.881, 0.516], "hse06_shift_of_the_spectrum_ev": 0.233, "each_cells_refractive_index": [4.821, 5.046, 5.16, 5.33], "notes_on_the_results": {"why_null": "Values of youngs_modulus_gpa and reuss_lower_bound_on_youngs_modulus_gpa that aren't known to be sound are left out.", "remarks": ["1 of the 6 melts showed Bragg peaks at first, and ended amorphous only when cooled again, faster.", "2 of the 6 melts ended with crystallites or stacked layers, and are left out.", "Cell 1 gave no response to a field. As VASP had left it, its gap in r²SCAN is under 0.25 eV, which is too narrow for a finite field.", "Cell 4 gave no response to a field. As VASP had left it, its gap in r²SCAN is under 0.25 eV, which is too narrow for a finite field.", "HSE06's highest filled and lowest empty levels at Γ may be a defect's.", "HSE06's shift is how much further apart it puts the six levels on each side of the gap, on average, than r²SCAN does.", "Tauc's line is fitted to the cells' mean r²SCAN spectrum of independent electrons, raised by HSE06's shift, where α is 100,000 to 400,000 cm⁻¹.", "The cells that have a spectrum have a mean density of 5.861 g/cm³.", "These cells' mean spectrum absorbs at the index's wavelength (α is about 40,000 cm⁻¹), so that figure is the real part."]}, "run_times": ["melt and quench on a learned NEP in LAMMPS, and an anneal on PET-MAD-S 1.6, 6 runs (100 atoms): 914 to 1,290 s each on 4 vCPUs (AMD EPYC).", "r²SCAN+rVV10 relaxation in our DFT code, 4 runs (100 atoms): 107 to 393 s each on 8 vCPUs (AMD EPYC).", "r²SCAN optical spectrum and HSE06 levels in our DFT code, 4 runs (100 atoms): 111 to 157 s each on 16 vCPUs (AMD EPYC)."]}